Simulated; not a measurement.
{"formula": "Zn(IO3)2", "space_group": "P2_1", "property": "second-order optical susceptibility", "method": {"name": "r²SCAN perturbation theory to third order, for the electrons at low frequency with the ions held", "program": "The DFT code, with our own scripts for the figures over directions", "known_error": "In our tests on 17 crystals with gaps over 1.5 eV in r²SCAN, a main entry was typically 15% from the one measured with infrared light and at worst 3 times it, in NaNO₂, and small entries were far rougher."}, "notes": ["The response has local fields but no excitons, and keeps r²SCAN's own gap, which is about 3.8 eV on its k-mesh, though a mesh can miss the band edges.", "d is half of χ⁽²⁾, in Voigt's notation with x, y and z along a, b and c. Symmetry, and Kleinman's at low frequency, gives the entries that aren't listed, and all change sign in the inverted crystal.", "A powder's d is Kurtz and Perry's root mean square over orientations, which ignores phase matching. The largest d is a size, without its sign.", "Miller's ratio is the powder's d over the cube of the mean linear susceptibility.", "r²SCAN can make the gap of an oxide of Zn far too narrow and the electrons' response too large, as in our tests it made ZnO's d₃₃ three times what Zu et al. (arXiv:2304.14532) measured.", "The values leave out spin–orbit coupling.", "The remaining notes are on the crystal's structure and ground state.", "The gap in r²SCAN is typically 20 to 30% too narrow, by our tests."], "values": {"powder_d_pm_per_V": 8.31, "largest_d_with_pump_and_harmonic_polarised_alike_pm_per_V": 10.5, "light_polarised_for_that_d": "at θ = 46° from z and φ = 93° from x", "d_pm_per_V": {"d22": 7.67, "d23": 7.38, "d16": 6.32, "d14": -0.06}, "refractive_indices_for_light_polarised": {"along b": 1.871, "at θ = 72° from z and φ = 180° from x": 2.008, "at θ = 18° from z and φ = 0° from x": 2.029}, "miller_ratio_pm_per_V": 0.347}, "structure": {"cell": {"a": 5.493, "b": 5.176, "c": 9.42, "beta": 90.47}, "sites": [["Zn", "2a", 0.2312, 0, 0.2449], ["I", "2a", 0.2629, 0.433, 0.5669], ["I", "2a", 0.2698, 0.9139, 0.8995], ["O", "2a", 0.0129, 0.769, 0.3751], ["O", "2a", 0.0929, 0.7167, 0.776], ["O", "2a", 0.1507, 0.7902, 0.066], ["O", "2a", 0.338, 0.2219, 0.419], ["O", "2a", 0.4465, 0.2318, 0.1036], ["O", "2a", 0.4704, 0.2828, 0.6948]], "relaxed_in": "r²SCAN", "starting_structure": "a calculated one from the Materials Project"}, "ground_state": {"method": "r²SCAN", "program": "dft", "energy_above_hull_meV_per_atom": 0, "magnetic_order": "none"}, "run_times": {"this_property": ["r²SCAN DFPT Raman tensors and χ⁽²⁾ with their ground state (18 atoms, 18 k-points, 48-point k-mesh for the density and further k-points of its own for the field's response): 2.1 min on 16 vCPUs (Intel Xeon)."]}}